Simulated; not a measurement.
{"property": "hyperfine couplings of a paramagnetic defect, as ESR and ENDOR would see them", "host": "SiGe, ordered as zinc blende (the real alloy is random)", "formula": "SiGe", "defect": "a vacancy of Si", "symbol": "v_Si", "charge": -2, "spin_S": "1", "method": "Every coupling is calculated by DFT, and not measured, in the plane-wave PAW program VASP 6.6.1 (a patched build), with the tensors as in Szász, Hornos, Marsman and Gali (Phys. Rev. B 88, 075202). Each is under its method's name: the screened hybrid HSE06; DD-PBE0, an unscreened hybrid with a share of 1/ε∞ = 0.081 of exact exchange (with ε∞ from HSE06 in our DFT code); the meta-GGA r²SCAN; or the GGA PBEsol. With less exact exchange a trapped carrier tends to spread further. The cell has 216 sites, on r²SCAN's lattice from our DFT code, with the Γ point alone, a cutoff of 280 eV and the PAW files Ge_GW and Si_GW. The starting structure and the spin came from an earlier search over sites, shapes and spins, in r²SCAN and HSE06 in our DFT code. HSE06 relaxed it at that spin, aiming at forces under 0.05 eV/Å. Each method was then made self-consistent at that one structure and spin, from HSE06's orbitals. To show the one k-point's error, which is probably smaller in the hybrids, PBEsol was also run on a 2×2×2 Monkhorst–Pack mesh. It leaves out the frozen core's polarisation at Ge and Si. No quadrupole coupling is given for Ge, as the field gradient there depends too much on the PAW file or on spin–orbit coupling. No zero-field splitting is given, since this method can't give one for spins on heavier atoms or on separate anions. The calculation is scalar-relativistic, with no spin–orbit coupling, and so has no g shift and no orbital term. It has no vibrations either. Nuclear spins, moments and abundances are from EasySpin's table, after Stone (IAEA INDC(NDS)-0658 and 0650).", "lab_check": "For nuclei other than transition-metal guests' own, the method passed its check against 73 measured couplings of 45 centres: HSE06's median error in a coupling's size was 7%, with 65 within 30%. DD-PBE0's was 7%, r²SCAN's 10% and PBEsol's 19%. HSE06's median error in 16 measured quadrupole couplings' sizes was 8%, and 58 of 71 centres had the point group of their source's model. Signs weren't checked, and many of the measured values were read from abstracts or from others' tables. Another 8 measured centres have no finished calculation.", "known_error": "In tests in HSE06 on a few centres, the largest coupling of the atom with the most spin changed by up to 7% in a cell twice as large (5 centres, in SiC, AlN, Si₃N₄ and HfO₂), by up to 3% with a higher cutoff and finer grids (9 centres), and by under 1% when relaxed further (10). In the first two of those tests, weaker couplings changed by up to 11% and 6%. All of those were at the Γ point. For five more centres in smaller cells of InGaZnO₄, In₂O₃ and ZnO, three of them at a mean-value point, the higher cutoff and finer grids changed none by over 4%. In narrower gaps the spin reaches further, and the errors are larger: for Se⁺ in Si, in PBEsol, 512 sites on a mesh changed the nearest Si's coupling by about 20%, and a weaker one by over a factor of two. Each PAW file was tested on a few small radicals or free ions, against all-electron X2C in PySCF in the same functional, with the coupling's operator by our own code. Each isotope below has VASP's error in a for the worst test with s-like spin, and for the worst with pure p or d spin, whose a comes from polarisation alone, where there was such a test. Those errors are percentages of the all-electron HSE06 value, and a positive one lies on the side away from zero. With p or d spin, much of r²SCAN's and PBEsol's difference from HSE06 in a is this error in the core's treatment, so b and the atoms' spins compare the functionals more fairly. The field gradients weren't tested in that way. Quadrupole couplings of B, Zn, Ga, Ge and In may be somewhat off. Searching 61 defects again, with three times the random moves, found a lower state at 7 of their 183 stable charges (4%).", "definitions": "Couplings are for H = S·A·I, with the state's whole spin S, and include the sign of the isotope's magnetic moment. The isotropic part a is the contact term. The axial part b is half of the dipolar principal value of largest size, so an axial tensor has a + 2b along its axis and a − b across it. At g = 2, 28.0 MHz splits a line by 1 mT. Vzz is the electric field gradient's principal value of largest size, and η is |Vxx − Vyy|/|Vzz|. In the methods other than HSE06, b and Vzz are from the principal values whose axes lie nearest to HSE06's. An atom's spin is the net spin, in electrons, of all the space that is nearer to it than to any other atom, so a vacancy's is shared among its neighbours. The parts by angular momentum are those within its PAW sphere, which misses much of a diffuse orbital and can take in some of a neighbour's. Places are in Å from the defect's middle. They and the axes are in the Cartesian frame of the primitive cell below. A small v is a vacancy.", "notes": ["Another state, with S = 0, was relaxed too, and in HSE06 lies 0.05 eV above this one, which is too close to tell which is the ground state."], "structure_in_HSE06": {"in_words": "A 4-fold site of Si is empty.", "atoms_as_element_x_y_z_spin": ["Ge 1.17 -1.17 1.16 0.02", "Ge -1.24 1.24 1.18 0.30", "Ge 1.20 1.26 -1.25 0.30", "Ge -1.26 -1.21 -1.25 0.30"]}, "spin_on_all_atoms_by_element": {"HSE06": {"Ge": 1.3, "Si": 0.7}, "DD-PBE0": {"Ge": 1.24, "Si": 0.76}, "r²SCAN": {"Ge": 1.27, "Si": 0.73}, "PBEsol": {"Ge": 1.17, "Si": 0.83}, "PBEsol on the mesh": {"Ge": 1.21, "Si": 0.79}}, "isotopes": {"⁷³Ge": {"I": "9/2", "γ/2π_MHz/T": -1.49, "Q_barn": -0.19, "natural_abundance_percent": 7.73, "tests_on_radicals": {"with s-like spin": {"all_electron_a_in_HSE06_MHz": -209, "VASP's_error_percent": {"HSE06": 1, "r²SCAN": -2, "PBEsol": 1}}, "with pure p spin": {"all_electron_a_in_HSE06_MHz": -60.2, "VASP's_error_percent": {"HSE06": -3, "r²SCAN": -14, "PBEsol": 0}}, "VASP's_error_in_b_in_HSE06_percent": 1}}, "²⁹Si": {"I": "1/2", "γ/2π_MHz/T": -8.465, "natural_abundance_percent": 4.6832, "tests_on_radicals": {"with s-like spin": {"all_electron_a_in_HSE06_MHz": -416, "VASP's_error_percent": {"HSE06": 1, "r²SCAN": -5, "PBEsol": 2}}, "with pure p spin": {"all_electron_a_in_HSE06_MHz": -145, "VASP's_error_percent": {"HSE06": 3, "r²SCAN": -15, "PBEsol": 8}}, "VASP's_error_in_b_in_HSE06_percent": -1}}}, "about_the_shells": "No symmetry was imposed on the runs. The approximate point group has those of the crystal's operations that keep the nearby atoms within 0.07 Å (0.2 Å in a flexible network, if its bonds match), and the main spins and their couplings within 15%, in HSE06 or on a mesh if one was run. Spins and tensors are averaged over it, since the supercell and its k-point often have less symmetry than the defect. Where they split like nuclei by more than that, the group found is too low. A shell is the nuclei of one element that lie about as far from the defect's middle and whose principal values match within about 5% of the largest, by symmetry or by chance. Its values are their mean, and its place, neighbours and axis are those of one of them. Only the defect's own atoms, those with the most spin and the most strongly coupled are given, and none that lies nearly as close to the defect's image in the next cell. The values are for one frozen structure, whose spin can be gathered on fewer atoms than ESR finds. A real centre that hops or tunnels between like distortions shows their average, and one on another of the host's sites may differ.", "approximate_point_group": "C3v", "shells": [{"nucleus": "⁷³Ge", "count": 3, "role": "the one with the most spin in HSE06", "place_Å": "1.20 1.26 -1.25", "neighbours": "3 Si at 2.41 to 2.44 Å", "spin_on_each_atom": {"HSE06": 0.302, "DD-PBE0": 0.261, "r²SCAN": 0.28, "PBEsol": 0.216, "PBEsol on the mesh": 0.203}, "spin_in_its_sphere_in_HSE06": {"s": 0.061, "p": 0.124, "d": 0.001}, "isotropic_a_MHz": {"HSE06": -111, "DD-PBE0": -96.8, "r²SCAN": -103, "PBEsol": -83.9, "PBEsol on the mesh": -68.6}, "axial_b_MHz": {"HSE06": -6.5, "DD-PBE0": -5.5, "r²SCAN": -6.15, "PBEsol": -4.32, "PBEsol on the mesh": -4.06}, "principal_values_in_HSE06_MHz": [-124, -105, -105], "axis_of_b_in_HSE06": "0.60 0.57 -0.57"}, {"nucleus": "²⁹Si", "count": 6, "place_Å": "2.71 0.02 -2.70", "from_the_nearest_atom_with_the_most_spin_Å": 2.44, "neighbours": "4 Ge at 2.40 to 2.44 Å", "spin_on_each_atom": {"HSE06": 0.058, "DD-PBE0": 0.057, "r²SCAN": 0.056, "PBEsol": 0.052, "PBEsol on the mesh": 0.043}, "spin_in_its_sphere_in_HSE06": {"s": 0.004, "p": 0.017, "d": 0.003}, "isotropic_a_MHz": {"HSE06": -15.4, "DD-PBE0": -13.8, "r²SCAN": -16.9, "PBEsol": -11.8, "PBEsol on the mesh": -11.9}, "axial_b_MHz": {"HSE06": -3.09, "DD-PBE0": -2.95, "r²SCAN": -2.99, "PBEsol": -2.68, "PBEsol on the mesh": -1.97}, "principal_values_in_HSE06_MHz": [-21.6, -12.8, -11.9], "axis_of_b_in_HSE06": "0.61 -0.52 -0.59"}, {"nucleus": "²⁹Si", "count": 3, "caution": "Some of these results are doubtful; see the notes after them.", "place_Å": "2.71 -2.72 0.09", "from_the_nearest_atom_with_the_most_spin_Å": 4.45, "neighbours": "4 Ge at 2.40 to 2.44 Å", "spin_on_each_atom": {"HSE06": 0.013, "DD-PBE0": 0.015, "r²SCAN": 0.017, "PBEsol": 0.016, "PBEsol on the mesh": 0.033}, "spin_in_its_sphere_in_HSE06": {"s": 0.001, "p": 0.007}, "isotropic_a_MHz": {"HSE06": -5.43, "DD-PBE0": -4.68, "r²SCAN": -6.8, "PBEsol": -4.09, "PBEsol on the mesh": -9.73}, "axial_b_MHz": {"HSE06": -1.05, "DD-PBE0": -1.09, "r²SCAN": -1.11, "PBEsol": -1.04, "PBEsol on the mesh": -1.64}, "principal_values_in_HSE06_MHz": [-7.52, -4.4, -4.35], "axis_of_b_in_HSE06": "0.61 -0.61 -0.52", "notes_on_the_results": {"caution": ["Between the one k-point and the mesh, PBEsol differs by over a third in this shell's largest hyperfine coupling, so every method is rough there."]}}, {"nucleus": "²⁹Si", "count": 6, "place_Å": "5.53 0.00 -5.53", "from_the_nearest_atom_with_the_most_spin_Å": 6.22, "neighbours": "4 Ge at 2.40 to 2.41 Å", "spin_on_each_atom": {"HSE06": 0.016, "DD-PBE0": 0.017, "r²SCAN": 0.017, "PBEsol": 0.016, "PBEsol on the mesh": 0.014}, "spin_in_its_sphere_in_HSE06": {"s": 0.001, "p": 0.006}, "isotropic_a_MHz": {"HSE06": -4.89, "DD-PBE0": -4.86, "r²SCAN": -6.13, "PBEsol": -5.01, "PBEsol on the mesh": -4.51}, "axial_b_MHz": {"HSE06": -1.07, "DD-PBE0": -1.08, "r²SCAN": -1.09, "PBEsol": -0.96, "PBEsol on the mesh": -0.74}, "principal_values_in_HSE06_MHz": [-7.02, -3.9, -3.75], "axis_of_b_in_HSE06": "-0.64 0.41 0.65"}, {"nucleus": "⁷³Ge", "count": 6, "place_Å": "-4.12 1.37 4.12", "from_the_nearest_atom_with_the_most_spin_Å": 4.12, "neighbours": "4 Si at 2.40 to 2.42 Å", "spin_on_each_atom": {"HSE06": 0.031, "DD-PBE0": 0.03, "r²SCAN": 0.031, "PBEsol": 0.028, "PBEsol on the mesh": 0.025}, "spin_in_its_sphere_in_HSE06": {"s": 0.003, "p": 0.017, "d": 0.001}, "isotropic_a_MHz": {"HSE06": -4.96, "DD-PBE0": -4.25, "r²SCAN": -5.06, "PBEsol": -3.31, "PBEsol on the mesh": -3.69}, "axial_b_MHz": {"HSE06": -0.93, "DD-PBE0": -0.89, "r²SCAN": -0.93, "PBEsol": -0.79, "PBEsol on the mesh": -0.67}, "principal_values_in_HSE06_MHz": [-6.83, -4.09, -3.97], "axis_of_b_in_HSE06": "-0.59 0.54 0.60"}, {"nucleus": "⁷³Ge", "count": 3, "place_Å": "1.37 4.15 -4.15", "from_the_nearest_atom_with_the_most_spin_Å": 4.1, "neighbours": "4 Si at 2.40 to 2.41 Å", "spin_on_each_atom": {"HSE06": 0.024, "DD-PBE0": 0.024, "r²SCAN": 0.024, "PBEsol": 0.023, "PBEsol on the mesh": 0.023}, "spin_in_its_sphere_in_HSE06": {"s": 0.002, "p": 0.012, "d": 0.001}, "isotropic_a_MHz": {"HSE06": -3.91, "DD-PBE0": -3.82, "r²SCAN": -4.17, "PBEsol": -3.72, "PBEsol on the mesh": -2.93}, "axial_b_MHz": {"HSE06": -0.72, "DD-PBE0": -0.71, "r²SCAN": -0.74, "PBEsol": -0.65, "PBEsol on the mesh": -0.65}, "principal_values_in_HSE06_MHz": [-5.35, -3.25, -3.14], "axis_of_b_in_HSE06": "0.60 0.57 -0.57"}, {"nucleus": "²⁹Si", "count": 3, "place_Å": "-5.54 5.54 0.00", "from_the_nearest_atom_with_the_most_spin_Å": 6.2, "neighbours": "4 Ge at 2.40 Å", "spin_on_each_atom": {"HSE06": 0.011, "DD-PBE0": 0.012, "r²SCAN": 0.011, "PBEsol": 0.012, "PBEsol on the mesh": 0.012}, "spin_in_its_sphere_in_HSE06": {"s": 0.001, "p": 0.004}, "isotropic_a_MHz": {"HSE06": -3.97, "DD-PBE0": -4.24, "r²SCAN": -4.59, "PBEsol": -4.46, "PBEsol on the mesh": -3.2}, "axial_b_MHz": {"HSE06": -0.67, "DD-PBE0": -0.68, "r²SCAN": -0.68, "PBEsol": -0.62, "PBEsol on the mesh": -0.75}, "principal_values_in_HSE06_MHz": [-5.32, -3.4, -3.2], "axis_of_b_in_HSE06": "-0.60 0.60 -0.53"}, {"nucleus": "²⁹Si", "count": 3, "caution": "Some of these results are doubtful; see the notes after them.", "place_Å": "-2.74 2.74 0.02", "from_the_nearest_atom_with_the_most_spin_Å": 2.41, "neighbours": "4 Ge at 2.40 to 2.41 Å", "spin_on_each_atom": {"HSE06": 0.028, "DD-PBE0": 0.03, "r²SCAN": 0.026, "PBEsol": 0.03, "PBEsol on the mesh": 0.037}, "spin_in_its_sphere_in_HSE06": {"p": 0.005, "d": 0.002}, "isotropic_a_MHz": {"HSE06": -2.9, "DD-PBE0": -4.09, "r²SCAN": -3.58, "PBEsol": -4.38, "PBEsol on the mesh": -7.9}, "axial_b_MHz": {"HSE06": -1.08, "DD-PBE0": -1.03, "r²SCAN": -0.98, "PBEsol": -0.91, "PBEsol on the mesh": -1.7}, "principal_values_in_HSE06_MHz": [-5.06, -2.24, -1.39], "axis_of_b_in_HSE06": "-0.64 0.64 -0.43", "notes_on_the_results": {"caution": ["Between the one k-point and the mesh, PBEsol differs by over a third in this shell's largest hyperfine coupling, so every method is rough there."]}}], "agreement_between_methods": {"about": "Each is against HSE06. The overlap is 1 − Σ|s − s′|/Σ(|s| + |s′|) over all atoms, and is 1 where their spins are the same. The counts and the mean are over the shells above that have a principal value of 5 MHz or more in HSE06, and the mean is of the changes' sizes, in the principal value whose axis lies nearest to that of HSE06's largest.", "DD-PBE0": {"overlap_of_the_atoms'_spins": 0.93, "shells_with_the_same_sign_of_a": "8 of 8", "same_strongest_shell": true, "mean_change_in_the_largest_principal_value_percent": 9}, "r²SCAN": {"overlap_of_the_atoms'_spins": 0.95, "shells_with_the_same_sign_of_a": "8 of 8", "same_strongest_shell": true, "mean_change_in_the_largest_principal_value_percent": 10}, "PBEsol": {"overlap_of_the_atoms'_spins": 0.85, "shells_with_the_same_sign_of_a": "8 of 8", "same_strongest_shell": true, "mean_change_in_the_largest_principal_value_percent": 16}}, "host_crystal": {"space_group": "F-43m", "primitive_cell_Å": ["2.7734 -2.7734 0.0000", "-2.7734 0.0000 -2.7734", "2.7734 2.7734 0.0000"], "supercell_matrix": [[3, 6, 3], [3, 0, 3], [3, 0, -3]], "nearest_image_Å": 16.6}, "run_times": ["a rough start in PBEsol or PBEsol+U, an HSE06 relaxation, and the couplings in HSE06 and then in the three other methods, and in PBEsol on a mesh, in VASP (215 atoms): 4,060 s on 32 vCPUs (AMD EPYC).", "a rough start in PBEsol or PBEsol+U and an HSE06 relaxation of the other state, in VASP (215 atoms): 1,758 s on 32 vCPUs (Intel Xeon)."]}